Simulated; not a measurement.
{"step": "Al(CH3)3* + WOCl4* → Al(CH3)3Cl* + WOCl3*", "face": "W(110)", "about": "Part of a network of reactions for the thermal atomic layer deposition of W on itself. The slab was cut from the crystal at rev-vdW-DF2's lattice (a = 3.172 Å), and is 6.7 Å thick, with its lowest 50% of atoms held. In rev-vdW-DF2's tests of this slab with Cl, CO and an adatom, a finer k-mesh than the energies' moved an energy of adsorption by up to 0.04 eV (2.1%), a wider cell (where the site was the same) by 0.010 eV (0.5%), and more held layers by 0.02 eV (0.8%), where the percentages are of those energies' mean size.", "method": "Plane-wave PAW DFT in our DFT code. rev-vdW-DF2 made the structures and vibrations, from starts that learned potentials proposed, and r²SCAN+rVV10, optB88-vdW and RPBE are single points on those structures. optB88-vdW is close kin to rev-vdW-DF2, so their agreement shows little, and RPBE has no dispersion, so it binds large fragments too weakly. A star marks what is adsorbed. Each fragment is alone in its cell on a clean face, where a film that grows is crowded and rough. Energies are electronic, with no zero-point energy unless they say so. The slab is W64, with its lowest 32 atoms held, in a cell of 1.14 nm² by 25 Å, with a dipole correction. Its k-mesh is 3×3 for structures and 3×3 for energies, which are extrapolated from a Gaussian smearing of 0.2 eV. Each energy had a search for lower electronic states. rev-vdW-DF2's also tested for a magnet, and the other methods have spin only where it found one. Reactants and products are each at their lowest found, and apart, from runs that aren't among those timed here. For a metal complex that any cycle doses, a whole silane, H2, O2, O3 and N2O, that is only among the forms in which it lands from the gas.", "search": "The learned potential PET-MAD began 36 scans and 80 guesses with the bonds half made, and refined the lowest.", "known_errors": ["Against 9 binding energies of H, O and small molecules on Ru, Rh and Ir, derived from measurements, the mean absolute error was 0.33 eV (29% of the mean size) in rev-vdW-DF2, 0.49 (43%) in r²SCAN+rVV10, 0.33 (29%) in optB88-vdW and 0.29 (25%) in RPBE. In rev-vdW-DF2, all of them were too strong. RPBE's error is mostly that of NH₃ and two alkanes, which it binds too weakly or not at all. In rev-vdW-DF2, 7 differences between them of over 0.2 eV (0.61 on average) were 25% off, and 100% had the right sign. So rev-vdW-DF2 missed our pass mark (0.2 eV and 25%, with differences under 50% off and 85% right in sign). Trends between faces are barely tested. No measured case had a halogen, a precursor or a large ligand, or was on Mo or a compound.", "In all 26 whole reactions that were checked against tabulated enthalpies (of metal halides, carbonyls and RuO₄), all four methods put the way from the gaseous precursor to the film too far uphill, by a mean 1.6 to 1.9 eV a molecule (47% to 57% of the mean size). Their spread doesn't show this error, and how it's shared among the steps is unknown.", "A random 162 steps were searched again on PET-MAD alone, about three times as hard and from another seed. In rev-vdW-DF2 its top was over 0.1 eV lower (about 14% of a typical barrier) in 24, and that much higher in 11. Only 10 of the lower ones were converged saddles that lead to the products, and those were at most 0.5 eV lower.", "As a test of the program alone, VASP made r²SCAN+rVV10 single points on the same structures for 1099 steps of smaller fragments without spin. Its barriers differed from our DFT code's by a mean 0.004 eV (0.6% of their mean size), and by at most 0.03."], "outcome": "Its barrier is unknown, which doesn't show that the step is slow. The search with the potential found no path from these reactants to these products.", "reaction_energy_eV": {"rev-vdW-DF2": -1.28, "r²SCAN+rVV10": -1.27, "optB88-vdW": -1.29, "RPBE": -1.49, "range": "0.22 eV, 17% of their mean size (0.02 eV without RPBE)", "signs": "agree"}, "notes_on_the_results": {"doubts": ["Al(CH3)3Cl* is 1.35 eV higher in rev-vdW-DF2 in the lowest pose found with no bond past the usual limit."]}, "run_times": ["a search for a fragment's poses with the learned potential PET-MAD (113 atoms): 1,304 s on 16 vCPUs (Intel Xeon).", "a search for a step's saddles with the learned potential PET-MAD (119 atoms): 2,207 s on 16 vCPUs (AMD EPYC)."]}